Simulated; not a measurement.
{"formula": "C5H9NO3S", "space_group": "P2_12_12_1", "property": "relaxed structure and formation energy", "method": {"name": "r²SCAN+rVV10", "program": "dft", "known_error": "On molecular and organic crystals with hydrogen in our tests, none with a Hubbard U, it put 14 formation energies 0.1 eV per atom below their measured enthalpies, and made volumes 5% too small, on average. Its competing phases and elements may have used any of our builds. Put on one zero, their energies agreed within 0.13 meV per atom in nine of ten, but about one magnetic run in fifty ended in another state."}, "notes": ["The hull is built from a list of measured and predicted phases of these elements, in the same method. Most of those were relaxed by a learned potential and then loosely by DFT, which in a few left the potential's cell as it was.", "The formation energy leaves out zero-point energy, which matters with so much hydrogen, and in our tests those of compounds rich in N–H bonds lay 0.06 to 0.19 eV per atom below their measured enthalpies.", "The cohesive energy is relative to free atoms, and not to free molecules.", "An organic compound can lie far above the hull and still keep, since its bonds change only over high barriers.", "The groups are judged by their atoms' distances, and leave out bonds to metals.", "A label such as C1 counts that element's sites, in the structure's order.", "The formation energy is relative to graphite, H₂ molecules, O₂ molecules, N₂ molecules and orthorhombic S₈.", "Another structure of this formula may hold other molecules, as an isomer does, and then isn't a form of the same compound.", "In a crystal of molecules, the gap in r²SCAN+rVV10 was typically 35 to 45% narrower than by G₀W₀ in our tests."], "structure": {"cell": {"a": 5.836, "b": 7.603, "c": 15.258}, "sites": [["C", "4a", 0.0393, 0.0472, 0.3909], ["C", "4a", 0.0817, 0.3027, 0.849], ["C", "4a", 0.1167, 0.7128, 0.6083], ["C", "4a", 0.206, 0.5755, 0.0778], ["C", "4a", 0.2123, 0.2363, 0.5907], ["H", "4a", 0.0287, 0.4299, 0.8237], ["H", "4a", 0.0293, 0.4613, 0.2578], ["H", "4a", 0.0024, 0.4773, 0.654], ["H", "4a", 0.09, 0.9124, 0.4048], ["H", "4a", 0.1571, 0.2233, 0.7971], ["H", "4a", 0.1541, 0.1354, 0.4258], ["H", "4a", 0.2113, 0.327, 0.8994], ["H", "4a", 0.1975, 1.0068, 0.0691], ["H", "4a", 0.2069, 0.5518, 0.0067], ["O", "4a", 0.0224, 0.2023, 0.619], ["O", "4a", 0.1346, 0.8808, 0.0662], ["O", "4a", 0.238, 0.2073, 0.0634], ["N", "4a", 0.1286, 0.5385, 0.6198], ["S", "4a", 0.0883, 0.0978, 0.2763]], "relaxed_in": "r²SCAN+rVV10", "before_relaxation": {"source": "a measured one from the Crystallography Open Database", "space_group": "P2_12_12_1", "cell": {"a": 6.068, "b": 7.637, "c": 16.005}, "sites": [["C", "4a", 0.0311, 0.0458, 0.3899], ["C", "4a", 0.0605, 0.3018, 0.8501], ["C", "4a", 0.1274, 0.7142, 0.6082], ["C", "4a", 0.2019, 0.5727, 0.0787], ["C", "4a", 0.2189, 0.2412, 0.5905], ["H", "4a", 0.0113, 0.4096, 0.8255], ["H", "4a", 0.038, 0.485, 0.248], ["H", "4a", 0.042, 0.4931, 0.6507], ["H", "4a", 0.0723, 0.9248, 0.3995], ["H", "4a", 0.1182, 0.2267, 0.8072], ["H", "4a", 0.1295, 0.1185, 0.4228], ["H", "4a", 0.1736, 0.3259, 0.8904], ["H", "4a", 0.19, 0.9723, 0.0661], ["H", "4a", 0.2031, 0.5474, 0.0187], ["O", "4a", 0.0449, 0.2067, 0.621], ["O", "4a", 0.1375, 0.8736, 0.0627], ["O", "4a", 0.2339, 0.2063, 0.0663], ["N", "4a", 0.1377, 0.5409, 0.6183], ["S", "4a", 0.0735, 0.0954, 0.2812]]}}, "values": {"formation_energy_eV_per_atom": -0.461, "energy_above_hull_meV_per_atom": 135, "cohesive_energy_eV_per_atom": 4.46, "band_gap_eV": 4.66, "gap_is_direct": false, "least_direct_gap_eV": 4.73, "density_g_per_cm3": 1.6, "volume_Å3_per_atom": 8.91, "magnetic_order": "none", "covalent_groups_of_non_metals_per_formula_unit": {"C5H9NO3S": 1}, "dimensions_of_bonding": 0, "is_polar": false, "nearest_neighbours_Å": {"H–N": 1.02, "H–O": 1.03, "C–H": 1.09, "C–O": 1.22, "H–S": 1.35}, "neighbours": {"C1": "2 H at 1.09 Å (109° apart), 1 C at 1.52 Å and 1 S at 1.81 Å (C–C–S 115°)", "C2": "3 H at 1.09 Å and 1 C at 1.49 Å", "C3": "1 O at 1.25 Å, 1 N at 1.34 Å and 1 C at 1.49 Å", "C4": "1 H at 1.10 Å, 1 N at 1.45 Å and 2 C at 1.52 Å", "C5": "2 O at 1.22 and 1.32 Å (125° apart) and 1 C at 1.52 Å", "H1, H4, H5, H6, H7 and H9": "1 C at 1.09 to 1.10 Å", "H2": "1 S at 1.35 Å, facing 1 S at 2.80 Å (S–H···S 149°)", "H3": "1 N at 1.02 Å, facing 1 S at 2.70 Å (N–H···S 161°), with 1 O to the side at 2.16 Å (N–H···O 106°)", "H8": "1 O at 1.03 Å, facing 1 O at 1.55 Å (O–H···O 167°)", "O1 and O3": "1 C at 1.22 to 1.25 Å", "O2": "1 H at 1.03 Å and 1 C at 1.32 Å", "N": "1 H at 1.02 Å and 2 C at 1.34 and 1.45 Å (C–N–C 125°)", "S": "1 H at 1.35 Å and 1 C at 1.81 Å"}, "lowest_mixture_of_other_formulas": [{"formula": "H2O", "space_group": "R-3", "share_of_atoms": 0.368, "formation_energy_eV_per_atom": -1.067, "structure_is_from": "the Materials Project"}, {"formula": "C", "share_of_atoms": 0.254}, {"formula": "(NH4)2CO3·H2O", "space_group": "Pnma", "share_of_atoms": 0.149, "formation_energy_eV_per_atom": -0.855, "structure_is_from": "OQMD"}, {"formula": "(NH4)2S5", "space_group": "P2_1/c", "share_of_atoms": 0.132, "formation_energy_eV_per_atom": -0.3, "structure_is_from": "the Materials Project"}, {"formula": "(NH4)2S", "space_group": "Fm-3m", "share_of_atoms": 0.097, "formation_energy_eV_per_atom": -0.377, "structure_is_from": "OQMD"}], "energy_above_that_mixture_meV_per_atom": 135}, "measured": ["Measured at 298 K: a = 6.068 Å, b = 7.637 Å and c = 16.005 Å (Kumar and Nangia, CrystEngComm, 2013; COD 7210399). The relaxed volume is 8.7% smaller. In the measured cell, the relaxed fractional coordinates put every atom but H within 0.15 Å of its measured place, and every H within 0.29 Å. A measured place of H is often rough, above all where it was found with X-rays, which hardly see H and put it too near the atom that it is bonded to.", "Measured: volume 9.76 Å³/atom (298 K, diffraction)."], "notes_on_the_results": {"notes": ["DFT reaches this structure both by itself and after a learned potential has taken the relaxation's first steps. No distortion of lower symmetry was looked for, except any that an order of spins or orbitals brings, so the crystal may be unstable against one.", "Its volume ends 9% smaller than in the measured structure from which it began. The calculation leaves out thermal and zero-point expansion.", "The strongest bonds, judged by their lengths, form separate C₅H₉O₃NS groups, and the shortest contact between those is H–O at 1.55 Å. Between atoms other than H it is O–O at 2.55 Å.", "Another structure of this formula, a measured one (COD 7210398) in space group P1, lies 1 meV per atom below the crystal, which counts as a tie, and has nearly the same volume.", "No moments survive from a start with parallel spins.", "The band gap is indirect, from a point near k = (0.43, 0, 0) to the zone-boundary point k = (0, 0.5, 0). The least direct gap lies at a point near k = (0.37, 0.21, 0.08). Here k is in the reciprocal axes of the conventional cell."]}, "run_times": {"relaxation_and_ground_state": ["The learned potential PET-MAD, first guess at the structure, which DFT may not use (76 atoms): 21 s on 4 vCPUs (Intel Xeon).", "r²SCAN+rVV10 single point (76 atoms, 12 k-points, spin-polarised): 12 s on 16 vCPUs (AMD EPYC 9R45).", "r²SCAN+rVV10 single point (76 atoms, 12 k-points, spin-polarised): 84 s on 4 vCPUs (Intel Xeon 6975P-C).", "r²SCAN+rVV10 relaxation, 3 runs (76 atoms): from 15 s (8 k-points, 10 steps) to 39 s (12 k-points, 12 steps) on 16 vCPUs (AMD EPYC), summing to 83 s.", "r²SCAN+rVV10 single point with band energies, 2 runs (76 atoms, 18 k-points): 23 s (bands at 37 k-points) and 32 s (bands at 26 k-points) on 16 vCPUs (AMD EPYC).", "Together these used 47 vCPU-minutes."]}}